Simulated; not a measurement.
{"formula": "Ta2V3B2", "space_group": "C2/m", "property": "Bader charges", "method": {"name": "r²SCAN, with Bader's analysis of the density", "program": "our DFT code", "known_error": "In our tests on over 100 crystals, our DFT code's and VASP's mean charges of an element differed by 0.01 e in the median, and by about 0.3 e at most, in perchlorates, where our DFT code's match a calculation with all the electrons."}, "notes": ["A Bader charge is not an oxidation state: in a salt it's usually smaller, and in an alloy it also counts how the atoms share the space.", "Our own script averages the atoms' charges, and gives any maximum of the density on a bond between two like atoms of a non-metal or metalloid to those atoms.", "Electrons between the atoms, as in an electride, count as an atom's unless the density has a maximum there.", "The values leave out spin–orbit coupling."], "values": {"mean_charges_e": {"Ta": 0.84, "V": 0.39, "B": -1.43}, "mean_basin_volumes_Å3": {"Ta": 14.6, "V": 11.6, "B": 10.8}}, "structure": {"cell": {"a": 8.966, "b": 3.175, "c": 6.049, "beta": 97.43}, "sites": [["Ta", "4i", 0.3649, 0, 0.6408], ["V", "2a", 0, 0, 0], ["V", "4i", 0.3238, 0, 0.1431], ["B", "4i", 0.0688, 0, 0.6291]], "relaxed_in": "r²SCAN", "starting_structure": "a calculated one from the Alexandria database"}, "ground_state": {"method": "r²SCAN", "program": "our DFT code", "energy_above_hull_meV_per_atom": 78, "magnetic_order": "none"}, "run_times": {"this_property": ["Our DFT code, r²SCAN single point with Bader charges (7 atoms, 1,176 k-points): 17 s on 16 vCPUs (AMD EPYC)."]}}